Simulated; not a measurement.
{"title": "HF breaking the Si–Si back bond of (*Si)₃SiCl, on Si(111), with one Cl on each top Si atom", "sort": "cleavage of a back bond", "process": "chemical etching, by neutral molecules or atoms in a vacuum, with no ions, light or solvent", "equation": "(*Si)₃SiCl + HF(g) → (*Si)₂SiClF + *SiH", "notation": "A star marks an atom that is bound to the rest of the solid, a dot a dangling bond, and (g) one molecule or atom in the gas.", "surface": "Si(111), with one Cl on each top Si atom.", "molecules": ["HF, hydrogen fluoride"], "series": [{"series": "A molecule breaks one of a surface atom's bonds (the proton's relay: none; the surface: Si(111), with one Cl on each top Si atom; the site: 1; the bond: to *Si (a back bond); the atom's end groups: Cl; the atom's bonds to the solid: 3)", "what_changes": "the etchant", "here": "HF"}, {"series": "A molecule breaks one of a surface atom's bonds (the etchant: HF; the proton's relay: none; the atom's end groups: Cl; the atom's bonds to the solid: 3; the kind of bond: one to the solid)", "what_changes": "the surface and its site, and where an atom has unlike bonds the one that breaks", "here": "Si(111), with one Cl on each top Si atom; site 1; (*Si)₃SiCl; bond to *Si (a back bond)"}, {"series": "A molecule breaks one of a surface atom's bonds (the etchant: HF; the proton's relay: none; the surface: Si(111), with one Cl on each top Si atom; the site: 1; the atom's end groups at first: Cl; the kind of bond: one to the solid; the earlier steps' gas: Cl₂)", "what_changes": "the number of earlier steps on that atom", "here": "0, (*Si)₃SiCl, bond to *Si (a back bond)"}], "method": {"slab": "The slab was cut from the bulk crystal, with 3 bilayers and an H-capped back. The lowest bilayer and its H are held. For this record DFT relaxed all but the 27 held atoms of the slab's 72 (Si₅₄H₉Cl₉), in a periodic cell of 11.53 by 11.53 Å at 120° (1.15 nm²) that is 27.5 Å high.", "dft": "Plane-wave PAW DFT, with a cutoff of 570 eV (around which the plane waves fade out), a 2×2 mesh of k-points shifted from Γ by 0.5 and 0.5 of a step, Gaussian smearing of 0.01 eV and a dipole correction. Each gas is one molecule in a box, at the same cutoff. Structures were converged on r²SCAN+rVV10's own forces, to 0.03 eV/Å unless a doubt says otherwise, by our optimiser, in which a learned potential only chooses the next point. Each energy is then a single point with a search for lower electronic states, magnetic ones included. The values in HSE06-D3(BJ), rev-vdW-DF2, RPBE and ωB97M-V are such single points on r²SCAN+rVV10's structures, and not those methods' own minima or saddles. RPBE has no dispersion term, so can put a state that dispersion binds, as it does a large adsorbed molecule, far too high.", "search": "Paths were searched with the potential PET-MAD (PET-MAD-S 1.6, learned from r²SCAN without spin), with D3(BJ) added. From 3 choices of reacting atoms it relaxed 103 poses with the bonds half made, tried to climb from 9 of them to saddles, and drove the bonds from 10 other starts, and found 11 paths, repeats included. 4 of the lowest paths were then tried in DFT. The record gives one that runs downhill from the gas if there is one, and otherwise the lowest, preferring those without side reactions. Each saddle has a negative curvature in DFT, and was followed down on both sides. A lower path, or another reaction altogether, may exist. Any barrier between the gas and the path's start wasn't searched for in DFT. Beside those counts, a second search from 28 new starts, with another learned potential, offered DFT one further path. The path that is given came from it.", "zero_point_terms": "They are harmonic, from the vibrations of 10 atoms at and around the reacting bonds, with all the others held.", "warnings": "The optimiser's points go through the program's interface for dynamics, which can warn of a trajectory's energy whenever the search jumps to an unrelated structure. A real change of electronic state at a given structure shows against its single point, and is then listed as a doubt."}, "known_errors": ["Where 17 saddles from the same search were set against experiments, mostly for small molecules on silicon and metals, r²SCAN+rVV10's energy from the gas was off by 0.38 eV on average (70% of their mean size), and too low in 16. Against seven measured activation energies of eliminations from silanes, halodisilanes and germanes in the gas, r²SCAN+rVV10 with zero-point terms was off by 0.18 eV on average (8%), and missed our mark on the changes between like reactions (0.28 eV off, or about 100% of their mean size). On those molecules ωB97M-V (7%) and CCSD(T) (5%) met our marks. The highest step of one atom's removal didn't predict the measured activation energies of eight whole etches of Si and SiO₂, and missed our mark. Three of those, all by halogens or their atoms, had a stage for which no path to a stable product was found, and the other five were off by 0.8 eV on average (about 80%).", "In a random 44 steps with a whole barrier, a harder search from another seed moved that by a mean 0.04 eV (3%), and lowered no highest saddle by over 0.05 eV, but in two it found only a barrier 0.3 or 0.5 eV (5 or 48%) higher. Of eight with a partial or stray path, it lowered one by 1.05 eV (75% of those barriers' mean). Of 11 with no barrier, it gave a saddle in one. ", "Energies are electronic ones, extrapolated to no smearing, with no zero-point, thermal or entropy terms and no spin–orbit coupling. They hold for this slab and coverage, and the slab's size wasn't varied for this case."], "doubts": ["Some of these results are doubtful; see the notes after them."], "reacting_bonds": {"mechanism_searched": "The reacting Si atom gains F, and the Si atom from which it parts gains H.", "site_and_mechanism": "directly", "bonds_to_form": ["Si46–F73", "Si37–H74"], "bonds_to_break": ["F73–H74", "Si46–Si37"]}, "outcome": "Two saddles were found on the path.", "values": [{"quantity": "barrier", "definition": "The energy of saddle 1 less that of the adsorbed complex. It's the path's largest rise from a minimum to a later saddle. The path itself starts 0.62 eV above the latter, and no barrier between those two was calculated.", "eV": {"r²SCAN+rVV10": 2.25, "HSE06-D3(BJ)": 2.51, "rev-vdW-DF2": 2.19, "RPBE": 2.65, "ωB97M-V": 2.54}, "agreement": "The slab's 4 methods with dispersion span 0.35 eV, or 16% of r²SCAN+rVV10's value.", "zero_point_term_to_add_eV": {"r²SCAN+rVV10": -0.11}}, {"quantity": "saddle's energy from the gas", "definition": "The energy of saddle 1 less that of the reactants apart. It's negative where the saddle lies below the gas's level.", "eV": {"r²SCAN+rVV10": 2.08, "HSE06-D3(BJ)": 2.38, "rev-vdW-DF2": 2.06, "RPBE": 2.66, "ωB97M-V": 2.4}, "agreement": "The slab's 4 methods with dispersion agree on the sign, and span 0.34 eV, or 16% of r²SCAN+rVV10's value. RPBE, without dispersion, has the same sign as r²SCAN+rVV10.", "zero_point_term_to_add_eV": {"r²SCAN+rVV10": -0.08}}, {"quantity": "reverse barrier", "definition": "The energy of saddle 1 less that of the path's end. It's the largest such rise on the way back from the path's end.", "eV": {"r²SCAN+rVV10": 1.93, "HSE06-D3(BJ)": 1.98, "rev-vdW-DF2": 1.8, "RPBE": 1.78, "ωB97M-V": 2.27}, "agreement": "The slab's 4 methods with dispersion span 0.47 eV, or 24% of r²SCAN+rVV10's value.", "zero_point_term_to_add_eV": {"r²SCAN+rVV10": -0.12}}, {"quantity": "adsorption energy", "definition": "The energy of the adsorbed complex less that of the reactants apart. It's negative where the gas binds, before it reacts. Only places near the reacting sites were searched.", "eV": {"r²SCAN+rVV10": -0.17, "HSE06-D3(BJ)": -0.13, "rev-vdW-DF2": -0.13, "RPBE": 0.01, "ωB97M-V": -0.14}, "agreement": "The slab's 4 methods with dispersion agree on the sign, and span 0.04 eV, or 24% of r²SCAN+rVV10's value.", "zero_point_term_to_add_eV": {"r²SCAN+rVV10": 0.03}}, {"quantity": "reaction energy", "definition": "The energy of the path's end less that of the reactants apart. It's negative where the step releases energy. The product is the minimum in which this path ends, and may not be the lowest.", "eV": {"r²SCAN+rVV10": 0.16, "HSE06-D3(BJ)": 0.4, "rev-vdW-DF2": 0.26, "RPBE": 0.88, "ωB97M-V": 0.13}, "agreement": "The slab's 4 methods with dispersion agree on the sign, and span 0.27 eV, or 169% of r²SCAN+rVV10's value. RPBE, without dispersion, has the same sign as r²SCAN+rVV10.", "zero_point_term_to_add_eV": {"r²SCAN+rVV10": 0.03}}, {"quantity": "reaction energy to the lowest product found", "definition": "The same equation's energy, to the lowest product found, which was built from another form of it by exchanging the places of unlike groups on one or two atoms, and relaxed by DFT. No path to that product was calculated. This case's series take this value. Its route or site: directly. In it Si37 is bonded to H74, Si31, Si50 and Si49; Si46 is bonded to F73, Cl64, Si45 and Si43; F73 is bonded to Si46; H74 is bonded to Si37.", "eV": {"r²SCAN+rVV10": 0.05, "HSE06-D3(BJ)": 0.29, "rev-vdW-DF2": 0.19, "RPBE": 0.87, "ωB97M-V": 0.01}, "agreement": "The slab's 4 methods with dispersion agree on the sign, and span 0.28 eV. RPBE, without dispersion, has the same sign as r²SCAN+rVV10."}], "rate_constants": {"about": "log₁₀ of rates in s⁻¹ over one saddle at one site, by harmonic transition-state theory. Each takes its method's energies, and r²SCAN+rVV10's quantum vibrations of the atoms that the zero-point terms cover, with those under 50 cm⁻¹ raised to that. The spread is that of the methods with dispersion. It isn't the whole error, since tunnelling, other paths, anharmonic motion and the other atoms' entropy are left out. None is given where a barrier is too low for the theory, or from a molecule that the method binds by under 3kT. They haven't been checked against measurements, and aren't rates of growth or etching.", "tables": [{"of": "From the gas over saddle 1. It's for a free site and an ideal gas at 1 Torr, and holds while adsorbed molecules mostly desorb again. None is given where they would mostly fill the site.", "rates": [{"celsius": 25, "log10_per_second": {"r²SCAN+rVV10": -31.0, "HSE06-D3(BJ)": -36.0, "rev-vdW-DF2": -30.6, "RPBE": -40.8, "ωB97M-V": -36.4}, "spread_in_decades": 5.8}, {"celsius": 250, "log10_per_second": {"r²SCAN+rVV10": -16.6, "HSE06-D3(BJ)": -19.4, "rev-vdW-DF2": -16.3, "RPBE": -22.2, "ωB97M-V": -19.6}, "spread_in_decades": 3.3}, {"celsius": 600, "log10_per_second": {"r²SCAN+rVV10": -8.8, "HSE06-D3(BJ)": -10.5, "rev-vdW-DF2": -8.6, "RPBE": -12.1, "ωB97M-V": -10.6}, "spread_in_decades": 2.0}]}, {"of": "From the adsorbed complex over saddle 1. The molecule can desorb instead, so this doesn't rank gases by how readily they react.", "rates": [{"celsius": 25, "log10_per_second": {"r²SCAN+rVV10": -25.2, "HSE06-D3(BJ)": -29.6, "rev-vdW-DF2": -24.1, "RPBE": null, "ωB97M-V": -30.1}, "spread_in_decades": 6.0}, {"celsius": 250, "log10_per_second": {"r²SCAN+rVV10": -9.9, "HSE06-D3(BJ)": null, "rev-vdW-DF2": null, "RPBE": null, "ωB97M-V": null}}]}, {"of": "Backwards from the path's end over saddle 1.", "rates": [{"celsius": 25, "log10_per_second": {"r²SCAN+rVV10": -18.0, "HSE06-D3(BJ)": -18.8, "rev-vdW-DF2": -15.8, "RPBE": -15.5, "ωB97M-V": -23.8}, "spread_in_decades": 8.0}, {"celsius": 250, "log10_per_second": {"r²SCAN+rVV10": -4.6, "HSE06-D3(BJ)": -5.1, "rev-vdW-DF2": -3.3, "RPBE": -3.2, "ωB97M-V": -7.9}, "spread_in_decades": 4.6}, {"celsius": 600, "log10_per_second": {"r²SCAN+rVV10": 2.6, "HSE06-D3(BJ)": 2.3, "rev-vdW-DF2": 3.3, "RPBE": 3.4, "ωB97M-V": 0.6}, "spread_in_decades": 2.7}]}]}, "states": {"about": "All of these are r²SCAN+rVV10's, unless a key names another method. An atom's number is its place in the cell, and a bonded neighbour is any atom within about 1.3 times the sum of the covalent radii, which at a saddle can be a mere contact. Energies count from the surface before the step, with any arriving gas far away. An imaginary wavenumber is from DFT's curvature along a direction that the optimiser's model gave, so its size is a lower limit. Stiff vibrations are the harmonic ones above 1300 cm⁻¹, of the atoms around the reacting bonds alone. Bader's charges are left out where their basins were doubtful, and on a slab with covalent bonds between like atoms, where their signs can mislead. Löwdin's are on another scale, and are too positive by the electrons that their orbitals miss, as their mean shows. A slab's gap and edges are those of the whole thin slab at its k-points, surface states and underside included, so they aren't the material's own. Those points omit Γ, so they can overstate even the slab's gap, and serve only to compare states. Where a molecule has no bound empty level, its LUMO is a state of its box. The dipole is the whole cell's, and is positive where its positive end is on top.", "in_order": [{"state": "the surface before the step", "is": "a minimum", "lengths_Å": {"Si46–Si37": 2.35}, "bonded_neighbours_Å": {"Si37": "Si50 2.35, Si46 2.35, Si49 2.35, Si31 2.36", "Si46": "Cl64 2.06, Si45 2.35, Si37 2.35, Si43 2.35"}, "loewdin_charges_e": {"Si37": -0.03, "Si46": 0.4, "mean of all atoms": 0.05}, "gap_eV": {"r²SCAN+rVV10": 1.32, "HSE06-D3(BJ)": 1.75}, "band_edges_from_the_vacuum_eV": {"r²SCAN+rVV10": {"highest_filled": -6.04, "lowest_empty": -4.72}, "HSE06-D3(BJ)": {"highest_filled": -6.37, "lowest_empty": -4.61}}, "dipole_e_Å": -0.7}, {"state": "the arriving gas", "is": "a molecule of HF", "lengths_Å": {"F73–H74": 0.92}, "stiff_vibrations_per_cm": [4095], "bonded_neighbours_Å": {"F73": "H74 0.92", "H74": "F73 0.92"}, "loewdin_charges_e": {"F73": -0.46, "H74": 0.53, "mean of all atoms": 0.04}, "homo_lumo_gap_eV": {"r²SCAN+rVV10": 9.73, "HSE06-D3(BJ)": 10.74}}, {"state": "the adsorbed complex", "is": "a minimum off the path, the lowest that was found with the gas whole, which may lie at another site", "energy_eV": -0.17, "lengths_Å": {"F73–H74": 0.93, "H74–Cl70": 2.67, "H74–Cl64": 2.67}, "stiff_vibrations_per_cm": [4000], "bonded_neighbours_Å": {"Cl64": "Si46 2.07", "Cl70": "Si52 2.07", "F73": "H74 0.93", "H74": "F73 0.93"}, "loewdin_charges_e": {"Cl64": -0.19, "Cl70": -0.19, "F73": -0.46, "H74": 0.48, "mean of all atoms": 0.05}, "gap_eV": {"r²SCAN+rVV10": 1.32, "HSE06-D3(BJ)": 1.75}, "dipole_e_Å": -1.04}, {"state": "the path's start", "is": "a minimum", "energy_eV": 0.45, "lengths_Å": {"Si46–F73": 2.89, "Si37–H74": 3.56, "F73–H74": 0.95, "Si46–Si37": 2.36}}, {"state": "saddle 1", "is": "a saddle", "energy_eV": 2.08, "lengths_Å": {"Si46–F73": 1.86, "Si37–H74": 1.72, "F73–H74": 1.32, "Si46–Si37": 2.44}, "angles_deg": {"H74–F73–Si46": 86, "Si37–Si46–F73": 79, "F73–H74–Si37": 132, "Si46–Si37–H74": 61}, "imaginary_wavenumber_per_cm": 932, "bonded_neighbours_Å": {"Si37": "H74 1.72, Si50 2.33, Si31 2.36, Si46 2.44, Si49 2.60", "Si46": "F73 1.86, Cl64 2.08, Si45 2.37, Si43 2.41, Si37 2.44", "F73": "Si46 1.86", "H74": "Si37 1.72, Si49 1.80"}, "loewdin_charges_e": {"Si37": 0.01, "Si46": 0.64, "F73": -0.45, "H74": 0.22, "mean of all atoms": 0.05}, "gap_eV": {"r²SCAN+rVV10": 1.32, "HSE06-D3(BJ)": 1.75}, "dipole_e_Å": -0.75, "other_bonds_since_the_reactants": "Si49–H74 formed"}, {"state": "intermediate 1", "is": "a minimum", "energy_eV": 1.18, "lengths_Å": {"Si46–F73": 1.67, "Si37–H74": 1.64, "F73–H74": 2.69, "Si46–Si37": 2.32}, "other_bonds_since_the_reactants": "Si49–H74 formed, and Si37–Si49 parted"}, {"state": "saddle 2", "is": "a saddle", "energy_eV": 1.58, "lengths_Å": {"Si46–F73": 1.63, "Si37–H74": 1.54, "F73–H74": 2.33, "Si46–Si37": 2.69}, "angles_deg": {"H74–F73–Si46": 79, "Si37–Si46–F73": 68, "F73–H74–Si37": 81, "Si46–Si37–H74": 68}, "imaginary_wavenumber_per_cm": 282, "stiff_vibrations_per_cm": [1848], "bonded_neighbours_Å": {"Si37": "H74 1.54, Si31 2.30, Si50 2.35, Si49 2.69, Si46 2.69", "Si46": "F73 1.63, Cl64 2.10, Si43 2.36, Si45 2.37, Si37 2.69", "F73": "Si46 1.63", "H74": "Si37 1.54, Si49 1.76"}, "loewdin_charges_e": {"Si37": 0.03, "Si46": 0.83, "F73": -0.47, "H74": 0.0, "mean of all atoms": 0.05}, "gap_eV": {"r²SCAN+rVV10": 1.23, "HSE06-D3(BJ)": 1.63}, "dipole_e_Å": -0.74, "other_bonds_since_the_reactants": "Si49–H74 formed"}, {"state": "the path's end", "is": "a minimum", "energy_eV": 0.16, "lengths_Å": {"Si46–F73": 1.61, "Si37–H74": 1.51, "F73–H74": 2.27, "Si46–Si37": 3.2}, "stiff_vibrations_per_cm": [2029], "bonded_neighbours_Å": {"Si37": "H74 1.51, Si31 2.30, Si50 2.34, Si49 2.34", "Si46": "F73 1.61, Cl64 2.05, Si45 2.38, Si43 2.38", "F73": "Si46 1.61", "H74": "Si37 1.51"}, "loewdin_charges_e": {"Si37": 0.17, "Si46": 0.92, "F73": -0.46, "H74": -0.11, "mean of all atoms": 0.05}, "gap_eV": {"r²SCAN+rVV10": 1.4, "HSE06-D3(BJ)": 1.83}, "dipole_e_Å": -0.71}]}, "structures": {"about": "Positions in Å of the reacting groups and the atoms that hold them, with the vacuum along +z. The minima and saddles are r²SCAN+rVV10's. The slab is periodic in its plane, so two bonded atoms may be printed a cell apart.", "the path's start": "Si31 5.76 5.54 11.45; Si37 5.76 5.54 13.83; Si43 1.92 5.56 13.71; Si45 3.86 2.23 13.85; Si46 3.79 4.47 14.58; Si49 7.75 4.47 14.50; Si50 5.77 7.78 14.55; Cl64 3.37 4.71 16.58; F73 5.70 3.28 16.40; H74 6.44 3.71 16.81", "saddle 1": "Si31 5.78 5.52 11.40; Si37 5.67 5.62 13.75; Si43 1.98 5.51 13.82; Si45 3.82 2.23 13.80; Si46 3.86 4.37 14.81; Si49 7.83 4.42 14.56; Si50 5.78 7.80 14.56; Cl64 3.07 4.74 16.70; F73 5.33 3.74 15.78; H74 6.06 4.39 14.89", "saddle 2": "Si31 5.80 5.55 11.31; Si37 5.47 5.60 13.59; Si43 1.88 5.53 13.87; Si45 3.80 2.24 13.89; Si46 3.57 4.32 15.01; Si49 7.72 4.42 14.47; Si50 5.76 7.72 14.56; Cl64 2.48 3.68 16.69; F73 4.69 4.98 15.98; H74 5.99 4.27 14.17", "the path's end": "Si31 5.85 5.60 11.27; Si37 5.82 5.58 13.56; Si43 1.85 5.49 13.91; Si45 3.76 2.18 13.91; Si46 3.41 4.19 15.14; Si49 7.61 4.40 14.50; Si50 5.69 7.72 14.50; Cl64 2.54 3.69 16.93; F73 4.69 4.92 15.80; H74 4.52 4.83 13.54"}, "notes_on_the_results": {"doubts": ["The path's start lies 0.62 eV above the adsorbed complex. No path up to it was converged, so a higher saddle may lie there.", "By intermediate 1, Si37–Si49 parted too. The equation doesn't show that, and the energies include it."]}, "run_times": ["search for the step's paths with the learned potential PET-MAD and D3(BJ) (74 atoms): 1,590 s on 16 vCPUs (AMD EPYC).", "starts for a second search with the learned potential PET-MAD and D3(BJ) (74 atoms): 142 s on 8 vCPUs (AMD EPYC).", "searches for saddles and their ends with a learned potential, and not DFT (74 atoms): 9 s on one shared H100.", "single points on a second search's paths with the learned potential PET-MAD and D3(BJ) (74 atoms): 41 s on 4 vCPUs (AMD EPYC).", "r²SCAN+rVV10 relaxation, with the learned potential PET-MAD choosing the steps, 5 runs (72 to 74 atoms): 71 to 102 s each on 16 vCPUs (AMD EPYC, AMD EPYC 9755, Intel Xeon).", "r²SCAN+rVV10 single point, with a search for lower electronic states, 10 runs (72 to 74 atoms): 59 to 205 s each on 16 vCPUs (AMD EPYC, AMD EPYC 9755, Intel Xeon).", "r²SCAN+rVV10 relaxation of a molecule in the DFT code, with the learned potential PET-MAD choosing the steps (2 atoms): 11 s on 8 vCPUs (AMD EPYC).", "r²SCAN+rVV10 single point of a molecule in the DFT code, with a search for lower electronic states (2 atoms): 17 s on 8 vCPUs (AMD EPYC).", "r²SCAN+rVV10 search for saddles and their ends in the DFT code, with the learned potential PET-MAD choosing the steps (74 atoms): 1,579 s on 16 vCPUs (AMD EPYC).", "rev-vdW-DF2 single point, with a search for lower electronic states, 2 runs (72 to 74 atoms): 47 to 94 s each on 16 vCPUs (AMD EPYC, AMD EPYC 9755).", "RPBE single point, with a search for lower electronic states, 2 runs (72 to 74 atoms): 36 to 77 s each on 16 vCPUs (AMD EPYC, AMD EPYC 9755).", "HSE06-D3(BJ) single point, with a search for lower electronic states (74 atoms): 15 s on one H100.", "ωB97M-V single point, with a search for lower electronic states (74 atoms): 42 s on one H100.", "rev-vdW-DF2 single point of a molecule in the DFT code, with a search for lower electronic states (2 atoms): 9 s on 8 vCPUs (AMD EPYC).", "RPBE single point of a molecule in the DFT code, with a search for lower electronic states (2 atoms): 6 s on 8 vCPUs (AMD EPYC).", "HSE06-D3(BJ) single point of a molecule in the DFT code, with a search for lower electronic states (2 atoms): 12 s on 8 vCPUs (AMD EPYC).", "ωB97M-V single point of a molecule in the DFT code, with a search for lower electronic states (2 atoms): 30 s on 8 vCPUs (AMD EPYC).", "HSE06-D3(BJ) single point, with a search for lower electronic states (72 atoms): 374 s on 16 vCPUs (AMD EPYC).", "ωB97M-V single point, with a search for lower electronic states (72 atoms): 1,885 s on 16 vCPUs (AMD EPYC).", "rev-vdW-DF2 single points on 4 structures in the DFT code, with a search for lower electronic states (74 atoms): 198 s on 16 vCPUs (AMD EPYC).", "RPBE single points on 4 structures in the DFT code, with a search for lower electronic states (74 atoms): 250 s on 16 vCPUs (Intel Xeon).", "HSE06-D3(BJ) single points on 4 structures in the DFT code, with a search for lower electronic states (74 atoms): 2,182 s on 16 vCPUs (Intel Xeon).", "ωB97M-V single points on 4 structures in the DFT code, with a search for lower electronic states (74 atoms): 6,021 s on 16 vCPUs (AMD EPYC).", "r²SCAN+rVV10 force constants by finite differences in the DFT code, 5 runs (72 to 74 atoms): 374 to 766 s each on 16 vCPUs (AMD EPYC, Intel Xeon).", "r²SCAN+rVV10 force constants by finite differences in the DFT code (2 atoms): 25 s on 8 vCPUs (AMD EPYC)."]}